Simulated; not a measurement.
{"material": "amorphous SiO₂/largely crystalline HfO₂ with an oxide layer of Mg, at 10.9×10¹⁴ cations/cm²", "family": "thinner and thicker dipole layers between amorphous silica and largely crystalline hafnia", "design": {"dopant": "Mg", "codopant": null, "share": 50, "cations": 12}, "added_cations_1e14_per_cm2": {"Mg": 10.88}, "method": "Learned potentials made this structure. NEP89 quenched the two films, and PET-MAD relaxed them, and then, with every mass set to 25 u, melted the middle of the stack at 5000 K, held it at 3200 K for 4.5 ps, cooled it to 1400 K in 9 ps and then to 100 K, and relaxed it. r²SCAN at 500 eV (PAW, Γ point, dipole correction) then relaxed it for up to 12 steps, towards 0.12 eV/Å. Atoms tagged 0 stayed where the potentials put them, and those tagged 2 moved as one body. The undoped stacks' and crystalline oxides' values were calculated beforehand in the DFT code, with the same PAW files. A threshold shift is the vacuum step of a blank, which is the same stack with a layer of HfO₂, less this stack's. The blank's layer has as many cations as this one. What HSE06 adds to the blank is taken from a blank with eight. No cell was tested for whether bonds still join the silica to the hafnia.", "check_against_measurements": "At this dose the method failed its check. With La, Al and Y, mean shifts from the blank were 0.37 V off, where predicting no shift gives 0.29, though the three came out in the measured order. From the stack with no layer, which wasn't the check's zero, they were 0.20 V off. The measured values were interpolated or scaled from other doses, and the other elements and quantities are unchecked at this one. Measured with Mg alone, in other stacks: −0.2 V (Ritzenthaler et al., ICICDT 2015) and −0.5 V (Sato et al., VLSI Symposium 2008), both at unknown doses.", "limits": "There is no silicon channel, gate metal or fixed charge, and the layer was put at the interface by hand. The potentials have no explicit long-range electrostatics. PET-MAD's energies favour large dipoles more than r²SCAN's do, so it probably exaggerates differences between layers. The slab's free faces can set its gap. The melt's height is fixed by an assumed volume for each oxide, which the added thickness mostly repeats.", "note": "This is one small glass. Its step scatters from glass to glass by 0.6 to 1.2 V, depending on the layer, so only the mean of many is a prediction. A state's shares are as the DFT code divides it among the atoms, and another division would give other shares.", "zero_of_the_shifts": "The blank only adds HfO₂ to HfO₂, which should shift nothing, yet its vacuum step lies 0.41 ± 0.05 V from that of the stack with no layer, for an unknown cause. So the zero of these shifts is unsure by about that much, and those from the blank were mostly more negative than the measured ones.", "threshold_shift_of_all_cells_V": {"mean": -0.498, "standard_error": 0.091, "cells": 128, "mean_from_the_stack_with_no_layer": -0.088}, "r2SCAN": {"vacuum_step_hafnia_less_silica_eV": -2.265, "slab_gap_eV": 3.24, "highest_filled_state_shares": {"Si": 0.04, "O": 0.94, "Hf": 0.0, "Mg": 0.02}, "lowest_empty_state_shares": {"Si": 0.0, "O": 0.4, "Hf": 0.59, "Mg": 0.01}, "threshold_shift_V": 0.12, "largest_force_left_eV_per_angstrom": 0.075, "dopants": {"Mg": {"effective_coordination_number": 4.09, "oxygen_bond_angstrom": 2.019, "share_of_its_oxygens_on_Si": 0.74, "share_of_its_oxygens_on_Hf": 0.37}}, "Si_O_Si_bridges": 37, "oxygens_on_one_Si": 22, "O_O_bonds": 0}, "structure_from_the_learned_potentials": {"cell_angstrom": [10.5, 10.5, 28.0], "elements": "Si O O Si O O Si O O O O O O O O O O O Si Si O Si O O O O Si Si O O Si O O Si Si O Si O Si Si O O O O Si Si O O O O O O O Si Si O O O Si Si Si O O Si O O O Si O O O Si O Hf Hf O Hf O O O Hf O O Hf O O O O O O Hf Hf Hf O O O O Hf O Hf Hf O O Hf Hf O O Hf O Hf Hf O Hf O Hf O Hf O O O O O Hf O O Hf O O O Hf O O O O O O O O O O O Hf O Hf O Mg O Mg O Mg O O O Mg Mg Mg O O O Mg O Mg Mg O Mg Mg O Mg", "tags": "110110010111001001101111011001000100010100000111100100100011011010001010111222122112212221121211222211121221122221121111221122121121211221221112111111111111111111111111", "positions_angstrom": [[4.117, 2.873, 14.46], [3.421, 6.868, 9.48], [6.627, 9.704, 5.197], [9.782, 1.965, 11.653], [4.086, 8.329, 11.704], [6.718, 4.893, 7.391], [4.509, 2.993, 8.104], [5.882, 2.908, 8.937], [7.6, 8.615, 7.488], [10.178, 8.125, 12.277], [8.139, 6.437, 11.855], [7.274, 10.079, 9.717], [5.556, 5.339, 5.053], [1.045, 4.351, 5.714], [4.013, 9.605, 9.574], [8.348, 3.036, 8.054], [1.243, 9.675, 5.328], [7.462, 4.656, 9.992], [8.744, 7.901, 11.597], [0.204, 8.68, 6.104], [1.711, 8.53, 10.481], [1.064, 9.002, 15.485], [0.904, 2.761, 14.255], [7.761, 9.142, 12.183], [4.457, 6.346, 7.173], [3.094, 0.109, 12.299], [3.285, 8.302, 10.242], [7.862, 9.688, 6.274], [9.864, 2.401, 6.017], [0.094, 5.267, 9.734], [4.021, 10.445, 8.213], [7.293, 3.114, 5.606], [2.915, 6.08, 5.08], [0.826, 3.819, 9.632], [3.371, 5.82, 8.236], [4.822, 3.277, 6.524], [7.117, 3.914, 8.634], [7.839, 0.229, 15.291], [1.555, 5.878, 5.97], [4.506, 9.848, 12.42], [3.652, 4.265, 8.653], [3.831, 10.454, 5.093], [1.917, 5.953, 7.551], [3.85, 1.557, 8.303], [6.113, 4.17, 6.052], [3.196, 4.671, 11.954], [5.767, 0.237, 11.82], [5.745, 3.09, 14.582], [3.314, 1.505, 14.755], [1.891, 1.73, 5.946], [5.171, 9.845, 7.232], [2.081, 3.947, 10.832], [8.015, 0.734, 6.762], [0.844, 2.901, 6.45], [7.277, 10.472, 11.276], [9.223, 9.119, 5.596], [2.683, 10.059, 7.378], [0.941, 3.118, 8.064], [10.118, 3.73, 14.123], [7.451, 8.545, 9.104], [2.395, 0.167, 5.891], [8.933, 8.133, 9.932], [4.614, 5.163, 11.445], [8.362, 2.306, 6.583], [9.494, 3.367, 12.581], [4.749, 7.971, 5.174], [0.517, 7.113, 5.712], [4.431, 6.442, 5.559], [6.392, 7.546, 9.695], [0.293, 8.938, 7.711], [10.233, 2.743, 10.296], [5.069, 9.499, 5.633], [7.676, 7.69, 15.385], [6.328, 1.989, 18.753], [8.906, 0.35, 16.975], [3.543, 9.014, 21.127], [4.66, 7.266, 21.416], [6.025, 0.263, 22.888], [2.102, 7.375, 18.761], [3.542, 5.519, 21.128], [4.658, 0.265, 21.413], [3.5, 6.901, 15.414], [2.347, 1.988, 17.287], [7.324, 9.008, 22.517], [3.543, 2.017, 21.126], [10.183, 7.227, 19.332], [8.793, 5.512, 21.128], [6.07, 2.009, 20.93], [8.468, 0.259, 22.939], [7.446, 3.78, 19.007], [8.819, 7.173, 16.813], [2.075, 9.013, 22.521], [0.921, 5.559, 18.784], [3.219, 3.767, 22.94], [0.111, 7.673, 15.603], [4.836, 1.986, 17.392], [8.468, 3.757, 22.938], [4.658, 3.768, 21.414], [8.473, 7.261, 22.945], [7.32, 2.008, 22.514], [3.625, 0.282, 17.655], [10.158, 0.321, 19.262], [0.437, 0.967, 12.156], [2.072, 2.015, 22.516], [3.567, 7.214, 17.353], [0.776, 3.765, 22.89], [8.795, 9.008, 21.127], [0.73, 8.974, 18.818], [2.126, 9.096, 16.786], [9.912, 7.26, 21.419], [9.908, 3.76, 21.414], [0.824, 9.004, 20.937], [7.323, 5.509, 22.517], [7.589, 2.154, 17.098], [6.162, 8.942, 18.837], [3.224, 7.267, 22.947], [0.947, 1.975, 18.861], [7.413, 5.206, 16.88], [0.289, 10.433, 15.586], [4.914, 0.266, 19.281], [6.071, 9.007, 20.933], [6.031, 7.261, 22.89], [3.53, 3.747, 17.709], [10.119, 3.712, 19.206], [6.026, 3.763, 22.888], [2.072, 5.516, 22.52], [2.263, 5.39, 17.2], [0.82, 2.009, 20.932], [4.924, 3.763, 19.255], [8.862, 3.768, 17.466], [6.071, 5.51, 20.932], [9.562, 8.993, 17.523], [0.821, 5.509, 20.934], [4.872, 5.488, 17.35], [10.002, 5.48, 17.288], [3.219, 0.266, 22.938], [8.792, 2.008, 21.124], [2.165, 0.12, 18.97], [0.781, 7.26, 22.895], [0.777, 0.265, 22.889], [7.352, 0.051, 18.414], [6.331, 5.532, 18.768], [4.928, 7.214, 19.26], [9.909, 0.259, 21.414], [5.021, 9.194, 13.817], [2.225, 5.331, 15.056], [8.911, 3.415, 15.178], [3.518, 7.647, 13.641], [7.382, 7.362, 18.412], [1.276, 1.62, 15.704], [2.558, 5.82, 12.982], [8.319, 1.206, 11.554], [4.735, 9.024, 17.352], [9.087, 4.88, 10.984], [0.377, 7.043, 13.7], [0.354, 7.768, 9.193], [0.197, 5.224, 14.267], [3.478, 3.303, 12.959], [3.668, 4.029, 15.53], [6.251, 5.996, 10.821], [10.198, 2.027, 17.179], [2.174, 1.732, 12.939], [7.355, 2.128, 15.1], [2.12, 3.753, 19.122], [6.96, 9.168, 14.384], [5.791, 4.868, 15.689], [1.74, 8.7, 13.995], [1.217, 9.569, 12.138]]}, "structure_after_r2SCAN": {"cell_angstrom": [10.5, 10.5, 28.0], "elements": "Si O O Si O O Si O O O O O O O O O O O Si Si O Si O O O O Si Si O O Si O O Si Si O Si O Si Si O O O O Si Si O O O O O O O Si Si O O O Si Si Si O O Si O O O Si O O O Si O Hf Hf O Hf O O O Hf O O Hf O O O O O O Hf Hf Hf O O O O Hf O Hf Hf O O Hf Hf O O Hf O Hf Hf O Hf O Hf O Hf O O O O O Hf O O Hf O O O Hf O O O O O O O O O O O Hf O Hf O Mg O Mg O Mg O O O Mg Mg Mg O O O Mg O Mg Mg O Mg Mg O Mg", "tags": "110110010111001001101111011001000100010100000111100100100011011010001010111222122112212221121211222211121221122221121111221122121121211221221112111111111111111111111111", "positions_angstrom": [[3.999, 2.665, 14.203], [3.413, 6.828, 9.486], [6.627, 9.704, 5.197], [9.644, 1.856, 11.488], [4.022, 8.261, 11.637], [6.718, 4.893, 7.391], [4.509, 2.993, 8.104], [5.884, 2.9, 8.929], [7.6, 8.615, 7.488], [10.085, 8.061, 12.146], [8.004, 6.412, 11.852], [7.099, 10.021, 9.66], [5.556, 5.339, 5.053], [1.045, 4.351, 5.714], [3.98, 9.579, 9.554], [8.348, 3.036, 8.054], [1.243, 9.675, 5.328], [7.407, 4.652, 9.998], [8.623, 7.855, 11.537], [0.204, 8.68, 6.104], [1.649, 8.457, 10.393], [0.927, 8.763, 15.208], [0.799, 2.677, 14.053], [7.626, 9.084, 12.105], [4.457, 6.346, 7.173], [2.949, 0.019, 12.116], [3.23, 8.276, 10.18], [7.862, 9.688, 6.274], [9.864, 2.401, 6.017], [-0.017, 5.207, 9.745], [4.021, 10.445, 8.213], [7.293, 3.114, 5.606], [2.915, 6.08, 5.08], [0.718, 3.766, 9.582], [3.371, 5.82, 8.236], [4.822, 3.277, 6.524], [7.117, 3.914, 8.634], [7.717, 0.014, 15.004], [1.555, 5.878, 5.97], [4.36, 9.791, 12.351], [3.652, 4.265, 8.653], [3.831, 10.454, 5.093], [1.917, 5.953, 7.551], [3.85, 1.557, 8.303], [6.113, 4.17, 6.052], [3.063, 4.592, 11.816], [5.635, 0.197, 11.796], [5.615, 2.903, 14.307], [3.17, 1.312, 14.46], [1.891, 1.73, 5.946], [5.171, 9.845, 7.232], [1.993, 3.857, 10.711], [8.015, 0.734, 6.762], [0.844, 2.901, 6.45], [7.122, 10.414, 11.21], [9.223, 9.119, 5.596], [2.683, 10.059, 7.378], [0.941, 3.118, 8.064], [9.966, 3.585, 13.922], [7.34, 8.494, 9.067], [2.395, 0.167, 5.891], [8.809, 8.087, 9.885], [4.497, 5.161, 11.436], [8.362, 2.306, 6.583], [9.346, 3.254, 12.397], [4.749, 7.971, 5.174], [0.517, 7.113, 5.712], [4.431, 6.442, 5.559], [6.28, 7.484, 9.627], [0.293, 8.938, 7.711], [10.17, 2.616, 10.166], [5.069, 9.499, 5.633], [7.461, 7.437, 15.114], [6.139, 1.72, 18.414], [8.759, 0.104, 16.688], [3.343, 8.727, 20.778], [4.461, 6.978, 21.066], [5.826, -0.025, 22.539], [1.917, 7.098, 18.454], [3.342, 5.232, 20.778], [4.458, -0.023, 21.064], [3.53, 6.575, 15.148], [2.187, 1.714, 16.977], [7.124, 8.721, 22.167], [3.343, 1.729, 20.776], [9.989, 6.948, 18.979], [8.594, 5.224, 20.778], [5.87, 1.721, 20.58], [8.268, -0.029, 22.589], [7.261, 3.518, 18.696], [8.667, 6.904, 16.472], [1.876, 8.725, 22.171], [0.739, 5.285, 18.445], [3.019, 3.479, 22.59], [-0.01, 7.433, 15.291], [4.668, 1.696, 17.044], [8.268, 3.47, 22.588], [4.458, 3.48, 21.064], [8.273, 6.973, 22.595], [7.121, 1.72, 22.165], [3.447, -0.004, 17.324], [9.962, 0.048, 18.903], [0.279, 0.854, 12.023], [1.873, 1.728, 22.166], [3.434, 6.94, 17.095], [0.577, 3.478, 22.54], [8.595, 8.721, 20.778], [0.551, 8.692, 18.476], [1.976, 8.817, 16.509], [9.712, 6.973, 21.07], [9.708, 3.472, 21.065], [0.624, 8.716, 20.587], [7.123, 5.222, 22.167], [7.426, 1.887, 16.803], [6.002, 8.678, 18.496], [3.025, 6.98, 22.597], [0.774, 1.704, 18.522], [7.24, 4.961, 16.561], [0.159, 10.194, 15.304], [4.723, -0.014, 18.943], [5.872, 8.719, 20.583], [5.831, 6.973, 22.54], [3.366, 3.463, 17.399], [9.93, 3.437, 18.88], [5.827, 3.476, 22.538], [1.873, 5.228, 22.17], [2.1, 5.138, 16.89], [0.62, 1.721, 20.582], [4.743, 3.45, 18.93], [8.678, 3.51, 17.153], [5.871, 5.223, 20.582], [9.373, 8.723, 17.192], [0.621, 5.222, 20.584], [4.701, 5.2, 17.089], [9.841, 5.202, 16.953], [3.019, -0.021, 22.589], [8.593, 1.72, 20.774], [1.977, -0.152, 18.643], [0.582, 6.972, 22.545], [0.577, -0.023, 22.54], [7.17, -0.218, 18.099], [6.183, 5.267, 18.444], [4.739, 6.951, 18.921], [9.709, -0.028, 21.065], [4.857, 9.133, 13.749], [2.074, 5.092, 14.817], [8.758, 3.195, 14.936], [3.465, 7.494, 13.476], [7.212, 7.095, 18.094], [1.122, 1.39, 15.389], [2.312, 5.713, 12.799], [8.168, 1.142, 11.439], [4.583, 8.752, 17.02], [8.991, 4.867, 11.012], [0.439, 6.82, 13.349], [0.255, 7.726, 9.154], [-0.019, 5.088, 14.021], [3.354, 3.193, 12.744], [3.526, 3.798, 15.275], [6.143, 5.961, 10.775], [10.04, 1.78, 16.853], [2.031, 1.667, 12.654], [7.204, 1.908, 14.802], [1.934, 3.483, 18.794], [6.807, 8.979, 14.173], [5.574, 4.758, 15.358], [1.694, 8.504, 13.77], [1.094, 9.485, 12.001]]}, "run_times": ["melt and quench of 2 cells with the learned potential PET-MAD, 64 runs (168 atoms): 2,048 to 5,435 s each on 4 vCPUs (AMD EPYC, Intel Xeon).", "r²SCAN relaxation, 128 runs (168 atoms): 111 to 1,016 s each on 16 vCPUs (AMD EPYC, Intel Xeon).", "HSE06 single point, 4 runs (168 atoms): 385 to 671 s each on 16 vCPUs (AMD EPYC, Intel Xeon)."]}